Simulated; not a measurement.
{"formula": "Li6WN4", "space_group": "P4_2/nmc", "property": "lattice thermal conductivity", "of": {"temperature_K": 600}, "method": {"name": "the phonons' Boltzmann equation with three-phonon, four-phonon and isotope scattering, and wave-like tunnelling between branches, on forces from r²SCAN", "program": "The DFT code, phono3py 4.13 and FourPhonon 1.3, with our own scripts for the force constants", "known_error": "In our test of r²SCAN near 300 K on 44 crystals that are bonded in three dimensions, it lay typically 13% above single crystals' measured values and 50% above polycrystals', and one in ten was off by a factor of 2."}, "notes": ["The crystal is taken as perfectly ordered, and any mixing of its elements on one kind of site, as in a solid solution, would usually lower the conductivity, and greatly if their masses differ widely.", "The conductivity is a mean over directions, for the perfect lattice as it is at 0 K, whether or not that survives to this temperature.", "The force constants were fitted to the forces in 62 randomly displaced supercells, with Born charges found by perturbation theory with r²SCAN.", "The strongest bonds set the cubic forces' share, which says little of a loosely held atom.", "The carriers' medians are weighted by the heat that each mode carries, and that of the free path needn't be the product of the other two. These medians follow whichever modes still carry the heat, so more scattering can raise them.", "Branches are counted from the lowest at each wavevector.", "The phonons' mesh has 441 wavevectors, and a listed mode's share of the heat is that of all its equivalent wavevectors together. The modes nearest Γ also stand for the longer waves that the mesh misses, so their shares, and those of the lowest frequencies, depend on the mesh.", "Tunnelling between branches is in the conductivity, and is left out of the shares of the heat and of the medians.", "Wavevectors q are in the reciprocal axes of the conventional cell.", "The values leave out spin–orbit coupling.", "The remaining notes are on the crystal's structure and ground state.", "The gap in r²SCAN is typically 20 to 30% too narrow, by our tests."], "structure": {"origin_choice": 2, "cell": {"a": 6.645, "c": 4.889}, "sites": [["Li", "4d", 0.25, 0.25, 0.1701], ["Li", "8f", 0.537, 0.463, 0.25], ["W", "2a", 0.75, 0.25, 0.75], ["N", "8g", 0.25, 0.5087, 0.4499]], "relaxed_in": "r²SCAN", "starting_structure": "a calculated one from the Materials Project"}, "values": {"conductivity_W_per_m_K": 4.4, "conductivity_by_axis_W_per_m_K": {"a": 4.4, "b": 4.4, "c": 4.5}, "isotopically_pure_conductivity_W_per_m_K": 4.5, "conductivity_in_100_nm_grains_W_per_m_K": 3.4, "conductivity_by_axis_within_one_100_nm_grain_W_per_m_K": {"a": 3.3, "b": 3.3, "c": 3.7}, "frequency_below_which_heat_is_carried_in_100_nm_grains_cm-1": {"50%": 89, "90%": 392}, "percent_of_heat_by_the_lowest_three_branches_in_100_nm_grains": 68, "lattice_thermal_diffusivity_mm2_per_s": 1.2, "isochoric_heat_capacity_MJ_per_m3_K": 3.8, "heat_carriers": {"median_free_path_nm": 19, "median_speed_km_per_s": 3.8, "median_lifetime_ps": 5.2, "percent_of_heat_capacity_that_carries_half_the_heat": 0.49}, "frequency_below_which_heat_is_carried_cm-1": {"50%": 68, "90%": 346}, "percent_of_heat_by_frequency_cm-1": {"0 to 50": 32, "50 to 100": 37, "100 to 150": 15, "150 to 200": 0, "200 to 250": 1, "250 to 300": 2, "300 to 350": 3, "350 to 400": 2, "400 to 450": 1, "450 to 500": 1, "over 500": 4}, "percent_of_heat_by_branch": {"1": 25, "2": 32, "3": 20, "4": 4, "5": 3, "6": 1, "7 to 66": 16}, "modes_that_carry_the_most_heat": [{"branch": 2, "at": "q = (1/7, 0, 0)", "equivalent_wavevectors": 4, "frequency_cm-1": 31, "speed_km_per_s": 4.3, "lifetime_ps": 57, "percent_of_heat": 8.9}, {"branch": 1, "at": "q = (1/7, 0, 1/9)", "equivalent_wavevectors": 8, "frequency_cm-1": 42, "speed_km_per_s": 3.9, "lifetime_ps": 20, "percent_of_heat": 4.6}, {"branch": 3, "at": "q = (1/7, 0, 0)", "equivalent_wavevectors": 4, "frequency_cm-1": 47, "speed_km_per_s": 6.4, "lifetime_ps": 12, "percent_of_heat": 4.1}, {"branch": 2, "at": "q = (1/7, 0, 1/9)", "equivalent_wavevectors": 8, "frequency_cm-1": 43, "speed_km_per_s": 3.9, "lifetime_ps": 15, "percent_of_heat": 3.5}, {"branch": 1, "at": "q = (1/7, 0, 0)", "equivalent_wavevectors": 4, "frequency_cm-1": 29, "speed_km_per_s": 4.0, "lifetime_ps": 23, "percent_of_heat": 3.2}, {"branch": 2, "at": "q = (1/7, 1/7, 1/9)", "equivalent_wavevectors": 8, "frequency_cm-1": 51, "speed_km_per_s": 3.8, "lifetime_ps": 15, "percent_of_heat": 3.0}, {"branch": 3, "at": "q = (1/7, 0, 1/9)", "equivalent_wavevectors": 8, "frequency_cm-1": 65, "speed_km_per_s": 5.8, "lifetime_ps": 5.2, "percent_of_heat": 2.7}, {"branch": 3, "at": "q = (0, 0, 1/9)", "equivalent_wavevectors": 2, "frequency_cm-1": 46, "speed_km_per_s": 5.8, "lifetime_ps": 16, "percent_of_heat": 2.5}], "heat_capacity_weighted_anharmonic_linewidth_percent_of_frequency": 3.9, "cubic_forces_at_classical_thermal_displacements_percent_of_harmonic": 24, "four_phonon_percent_of_heat_carrying_phonons_scattering": 8, "tunnelling_percent_of_conductivity": 17}, "ground_state": {"method": "r²SCAN", "program": "dft", "energy_above_hull_meV_per_atom": 0, "magnetic_order": "none"}, "notes_on_the_results": {"notes": ["The conductivity would be 9% higher without four-phonon scattering, and unchanged in the relaxation-time approximation.", "Our own correction for the longest sound waves, which phono3py's mesh samples poorly, gives 13% of the conductivity.", "The grains' walls are taken to scatter every phonon. The conductivity in grains includes 0.77 W/(m K) of tunnelling, which was calculated again with the walls' scattering added to the modes' widths. The values by axis within one grain include tunnelling.", "Tunnelling isn't calculated again for the mean values without four-phonon scattering and with one isotope of each element, but is held at 0.77 W/(m K).", "By the fitted force constants, the lowest optical mode at Γ is 140 cm⁻¹, moving the atoms mostly perpendicular to c, with 80% of its kinetic energy on W and 16% on N; and the lowest mode of the waves that double the cell, at X, is 95 cm⁻¹, moving the atoms mostly along c, with 74% of its kinetic energy on W, 16% on N and 10% on Li. A mode can be low because its atoms are heavy, so these shares needn't show which atom is held most loosely.", "A separate calculation of its harmonic spectrum, by frozen waves, found no imaginary mode at its own wavevectors."]}, "run_times": {"this_property": ["Drawing of randomly displaced supercells: 2 s on 4 vCPUs (AMD EPYC).", "r²SCAN single point, 54 runs: from 5 s (66 atoms, 2×2×2 k-mesh) to 17 s (110 atoms, 2×2×2 k-mesh) on 16 vCPUs (AMD EPYC), summing to 8.4 min.", "r²SCAN single point, 12 runs: from 9 s (66 atoms, 4 k-points) to 16 s (66 atoms, 6 k-points) on 4 vCPUs (AMD EPYC), summing to 2.6 min.", "r²SCAN DFPT permittivity and Born charges with their ground state (22 atoms, 48 k-points, further k-points of its own for the field's response): 9 s on 16 vCPUs (AMD EPYC).", "phono3py and FourPhonon, phonon Boltzmann transport with three-phonon scattering and randomly sampled four-phonon processes, after a fit of force constants to given forces (22 atoms, 441 three-phonon q-points): 4.7 min on 16 vCPUs (Intel Xeon).", "Together these used 3.7 vCPU-hours."]}}